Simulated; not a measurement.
{"formula": "Hf4PdC2", "space_group": "Cmcm", "property": "orbital make-up of the electronic states", "method": {"name": "r²SCAN, with Löwdin's projections of the states", "program": "our DFT code", "known_error": "In our tests on 61 crystals, our DFT code and VASP agreed within 0.05 eV on a centre and 1 point on a share nine times in ten, but another choice of orbitals often changes a share by 10 to 60% of itself, and typically moves a centre by 0.1 eV, or by 0.3 for an early metal's d and 0.7 for a metal's p."}, "notes": ["Our DFT code projects the states on free atoms' orbitals, made orthogonal by Löwdin's method, and our own script averages over energy, so counts and shares are approximate.", "A shell's centre is the mean energy of the middle 80% of its filled states, over all its element's atoms, and its marks are the means around their 10% and 90% points. Its count includes its share of the bonds, so a formally empty shell has one too.", "Energies are from the Fermi level, and states are counted down to −12 eV, or −17 for Hf 5d and C 2p. A shell may have gaps between its marks, so its centre is a mean and needn't be a level. Weight in a distant band can pull a mark far out, and the centre too.", "Densities of states are of both spins, and are converged to about 5%, except beside narrow peaks and in dips. Those at the Fermi level are averaged over about 0.1 eV, so beside a steep edge they take in its tail.", "The rest of the states lies in shells that aren't named, such as most elements' outer s, or in no orbital, as between the atoms. Most metals' empty p shells aren't projected on, so their neighbours' counts and shares take in part of that weight.", "These states are calculated without spin–orbit coupling, which would split Hf 5d."], "values": {"filled_shells": {"Hf 5d": {"electrons_per_atom": 2.9, "centre_eV": -2.62, "lower_mark_eV": null, "upper_mark_eV": -0.5}, "Pd 4d": {"electrons_per_atom": 9.1, "centre_eV": -4.11, "lower_mark_eV": -4.9, "upper_mark_eV": -3.0}, "C 2p": {"electrons_per_atom": 3.4, "centre_eV": -3.19, "lower_mark_eV": -5.2, "upper_mark_eV": -1.8}}, "states_at_the_fermi_level_per_eV_per_atom": 0.42, "mean_states_per_eV_per_atom_in_ranges_from_the_fermi_level": {"−1.5 to 0 eV": 0.55, "−0.3 to 0 eV": 0.46, "0 to 0.3 eV": 0.45, "0 to 1.5 eV": 0.39}, "shares_at_the_fermi_level_percent": {"Hf 5d": 73, "Pd 4d": 7, "C 2p": 7, "the rest": 13}, "states_at_the_fermi_level_per_eV_per_atom_of_its_element": {"Hf 5d": 0.54, "Pd 4d": 0.21, "C 2p": 0.098}}, "structure": {"cell": {"a": 3.326, "b": 11.166, "c": 11.884}, "sites": [["Hf", "4a", 0, 0, 0], ["Hf", "4c", 0, 0.4274, 0.25], ["Hf", "8f", 0, 0.2651, 0.6077], ["Pd", "4c", 0, 0.1104, 0.25], ["C", "8f", 0, 0.3642, 0.0586]], "relaxed_in": "r²SCAN", "starting_structure": "a calculated one from the Alexandria database"}, "ground_state": {"method": "r²SCAN", "program": "our DFT code", "energy_above_hull_meV_per_atom": 38, "magnetic_order": "none"}, "notes_on_the_results": {"notes": ["Part of Hf 5d lies far down, among the s bands, which pull its lower mark down to −7.2 eV, so that isn't given as a value.", "Within 1.5 eV of the Fermi level the density of states, per eV and atom and averaged over about 0.1 eV, is highest (0.85) at −0.70 eV. It stays above half of that from −1.23 to −0.08 eV. Within 1.5 eV of the Fermi level it is lowest (0.15) at the lower end of that range."]}, "run_times": {"this_property": ["Our DFT code, r²SCAN single point with density of states (14 atoms, 363 k-points, 2,646-point k-mesh for the density of states): 2.4 min on 16 vCPUs (Intel Xeon)."]}}